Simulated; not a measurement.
{"property": "how strain changes a point defect's energies", "host": "B2 RuAl", "formula": "RuAl", "defect": "Li on a site of Al", "symbol": "Li_Al", "method": "Plane-wave PAW DFT, in a supercell of 128 sites with 6×6×6 k-points, Methfessel–Paxton smearing of 0.2 eV and the defect's own symmetry, at 0 K and without vibrations, dispersion or spin–orbit coupling. It started on that site and was rattled and relaxed, and no other site was searched. PBEsol relaxed the atoms to 0.005 eV/Å without strain, and to 0.01 at each strain of the series. r²SCAN and RPBE each moved the atoms again, without strain. Each method has its own lattice and elastic constants, and its cutoff's middle is 390 eV in PBEsol, 450 eV in r²SCAN and 390 eV in RPBE. Each relaxed cell was searched for lower electronic states of that symmetry. A strained one starts from the unstrained structure and magnetic order, so another form may come lower under strain. Dipoles come from the stress less the perfect supercell's, averaged over the defect's own symmetry.", "known_error": "On about 4×4×4 k-points the main method (PBEsol, or RPBE in Fe, Co and Ni) missed 63 measured volumes of solutes and vacancies in elemental metals by just over 25% of their mean size on average, with every clear sign right, which narrowly fails a mark that was set beforehand. It was worst in iron and for both vacancies that were checked, whose contractions came out about twice the measured ones. No compound was checked. The series' departures from straight lines depend on the k-mesh, and are unsure.", "definitions": "Strain and stress are positive in tension. The conventional cell's a lies along x and its b in the plane of x and y, and tensors are listed as xx, yy, zz, yz, xz and xy. The elastic dipole is minus the formation energy's slope in the strain, with the atoms' chemical potentials fixed. The relaxation volume is that energy's slope in the pressure, where 1 Å³ is 6.24 meV/GPa. It's the crystal's change of volume at a fixed number of sites. An atom's listed neighbours are only its nearest, and may leave out bonds that are over about a tenth longer. Under biaxial strain the crystal is a film on the named plane with a free face, and under uniaxial stress a bar along the named direction with free sides, both by linear elasticity.", "notes": [], "host_crystal": {"space_group": "Pm-3m", "a_b_c_Å": {"PBEsol": [2.976, 2.976, 2.976], "r²SCAN": [2.983, 2.983, 2.983], "RPBE": [3.021, 3.021, 3.021]}, "volume_per_atom_Å3": {"PBEsol": 13.18, "r²SCAN": 13.27, "RPBE": 13.79}, "bulk_modulus_GPa": {"PBEsol": 219, "r²SCAN": 221, "RPBE": 194}, "elastic_constants_in_PBEsol_GPa": {"C11": 337, "C12": 160, "C44": 136}}, "structure_in_PBEsol": {"point_group_within_0.04_Å": "m-3m", "in_words": "One Li has 8 Ru at 2.57 Å, and lies on a site of Al, which in the perfect crystal has 8 neighbours at a mean 2.58 Å.", "nearest_atoms_Å": ["Li 0.00 0.00 0.00", "Ru -1.49 -1.49 -1.49", "Ru -1.49 -1.49 1.49", "Ru 1.49 -1.49 -1.49", "Ru 1.49 -1.49 1.49", "Ru -1.49 1.49 -1.49", "Ru 1.49 1.49 -1.49", "Ru -1.49 1.49 1.49", "Ru 1.49 1.49 1.49"]}, "Bader_charges_and_volumes_in_PBEsol": "Li +0.81 e and 2.8 Å³; the perfect host's Al +1.95 e and 5.3 Å³; the perfect host's Ru -1.95 e and 21.1 Å³", "elastic_dipole_eV": {"PBEsol": [-2.2, -2.2, -2.2, 0.0, 0.0, 0.0], "r²SCAN": [-2.0, -2.0, -2.0, 0.0, 0.0, 0.0], "RPBE": [-1.4, -1.4, -1.4, 0.0, 0.0, 0.0]}, "relaxation_volume_Å3": {"PBEsol": -1.6, "r²SCAN": -1.5, "RPBE": -1.2}, "slopes_of_the_formation_energy": {"meV_per_%_of_biaxial_strain": {"(0 0 1)": {"PBEsol": 23, "r²SCAN": 22, "RPBE": 15}}, "meV_per_%_of_strain_under_uniaxial_stress": {"[1 0 0]": {"PBEsol": 8, "r²SCAN": 7, "RPBE": 5}}}, "agreement_of_the_methods": "Each of the defect's volumes and slopes has 3 methods. Of the 2 that aren't close to zero, they agree on every sign, and their range is a median 32% of the largest size.", "series_in_PBEsol": {"hydrostatic_pressure": {"volume_change_%": [-1.5, 0.0, 1.5], "pressure_GPa": [3.41, 0.0, -3.17], "defect": {"change_in_formation_energy_meV": [-37, 0, 30], "mean_distance_from_Li_to_its_8_nearest_Ru_Å": [2.556, 2.574, 2.592]}}, "biaxial_strain_on_(0 0 1)": {"strain_%": [-2.0, -1.0, 0.0, 1.0, 2.0], "stress_GPa": [-7.35, -3.56, 0.0, 3.35, 6.53], "volume_change_per_unit_strain": 1.05, "defect": {"change_in_formation_energy_meV": [-81, -32, 0, 14, 10], "mean_distance_from_Li_to_its_8_nearest_Ru_Å": [2.55, 2.562, 2.574, 2.587, 2.6]}}, "uniaxial_stress_along_[1 0 0]": {"strain_%": [-1.0, 0.0, 1.0], "stress_GPa": [-2.4, 0.0, 2.28], "volume_change_per_unit_strain": 0.36, "defect": {"change_in_formation_energy_meV": [-11, 0, 5], "mean_distance_from_Li_to_its_8_nearest_Ru_Å": [2.57, 2.574, 2.578]}}}, "run_times": ["PBEsol relaxation, in the DFT code (128 atoms): 45 s on 32 vCPUs (AMD EPYC 9755).", "PBEsol relaxation and search for lower states of the perfect supercell, in the DFT code (128 atoms): 69 s on 32 vCPUs (AMD EPYC).", "PBEsol relaxation and search for lower states, in the DFT code (128 atoms): 263 s on 32 vCPUs (AMD EPYC 9755).", "PBEsol relaxations and searches for lower states under strain of the perfect supercell, in the DFT code, 3 runs (128 atoms): 167 to 805 s each on 32 vCPUs (AMD EPYC).", "PBEsol relaxations and searches for lower states under strain, in the DFT code, 3 runs (128 atoms): 430 to 1,133 s each on 32 vCPUs (AMD EPYC, Intel Xeon).", "r²SCAN relaxation and search for lower states of the perfect supercell, in the DFT code (128 atoms): 114 s on 32 vCPUs (AMD EPYC).", "r²SCAN relaxation and search for lower states, in the DFT code (128 atoms): 480 s on 32 vCPUs (Intel Xeon).", "RPBE relaxation and search for lower states of the perfect supercell, in the DFT code (128 atoms): 80 s on 32 vCPUs (AMD EPYC).", "RPBE relaxation and search for lower states, in the DFT code (128 atoms): 194 s on 32 vCPUs (AMD EPYC)."]}